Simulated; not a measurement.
{"molecule": "Cr(CO)2", "what": "How dicarbonylchromium ionises, takes up an electron and breaks into ions, in the gas", "formula": "C2CrO2", "ligands": {"CO": "carbonyl"}, "about": "Each species is calculated as one molecule in vacuum, in its lowest form found. Molecules are chosen to fill series, and some have never been made.", "series": ["The ions of M(CO)2, in the gas", "The ions of Cr(CO)ₙ, in the gas", "Ions by the loss of CO from M(CO)2, in the gas", "Ions by the loss of CO from Cr(CO)ₙ, in the gas"], "method": {"program": "PySCF 2.15.1, with density fitting. Our own code converges most of its orbitals, by direct minimisation, moves the atoms, and does some of its sums in a faster order.", "structures": "Relaxed in ωB97X-D3(BJ) and def2-TZVP (def2-SVP on C and H past 12 atoms), with core potentials beyond Kr, and with diffuse s and p functions for an anion. Differences of its forces gave the harmonic vibrations. Hirshfeld's charges and spins rest on spherical, spin-restricted Hartree–Fock atoms in their ground configurations, with fractional fillings.", "search": "A neutral's shapes, conformers and spins were searched with the learned potential OrbMol-v2, and then with DFT. Each ion was relaxed in its likely spins, first in def2-SVP, from the neutral's structure, from forms that the potential proposed and, with up to 8 atoms, from stretched and bent ones. It's the lowest form that any start reached, even if its bonds changed. Other isomers weren't searched for, and may lie lower. For Cr(CO), a low form with other bonds that the search had passed over was then tried in ωB97M-V. Whatever its spin, such a further form is given only if, with the shared terms, it's over 0.05 eV below the first in ωB97M-V, and below it in another functional too.", "energies": "Differences of single points on those structures, with all electrons and scalar relativity (X2C), in x2c-TZVPPall with diffuse s, p and d functions (on H, x2c-TZVPall with a diffuse s). Each electronic state is the lowest found in ωB97X-D3(BJ), and the other methods start from it. Open shells are unrestricted, and so is a singlet where that was found to lower it. The main method is ωB97M-V, whose VV10 term is added after convergence, and B2GP-PLYP is a double hybrid. Each species has the spin that is lowest in ωB97M-V, unless all three other functionals put another lower. PBE0, and r²SCAN more so, tend to spread a hole or an extra electron too widely, which makes such ions too stable. An anion counts only if it holds its electron, in ωB97M-V and at its own structure, since the energy of one that doesn't depends on the basis.", "CCSD(T)": "On BHandHLYP's determinant of the same state, in x2c-QZVPPall with diffuse s to f functions (on H, x2c-TZVPPall with diffuse s and p). The empty orbitals are cut to the natural ones with fillings over about 10⁻⁴, and MP2 adds the rest. The valence is correlated, with the outer core of groups 1 to 12 and the filled d shell of groups 13 and 14. It isn't extrapolated to a complete basis.", "shared_terms": "Every method's value includes the same spin–orbit shift, from two-component X2C with Boettger's screening, in a split-valence basis, with 30% exact and 70% non-collinear Slater exchange, whose spin part is scaled where a transition metal's spin would otherwise change. In tests that scaling itself lowered a state by up to 0.14 eV (2% of an ionisation energy), and which states had it isn't recorded. The shift can also miss much of a degenerate level's lowering, which matters most in small radicals of heavy metals. Adiabatic values and thresholds are for 0 K, with the same unscaled zero-point energies. Vertical ones have none. An affinity is positive where the anion lies below the neutral.", "neutrals_whose_search_was_refined_in_PBE0-D3(BJ)_in_dft": ["Cr(CO)2", "CO"]}, "checks_against_measurements": ["On 24 measured vertical ionisation energies of transition metals' compounds (d⁰ and d¹⁰ halides and oxides, metallocenes and two carbonyls), ωB97M-V is off by a mean of 0.22 eV (2.3%), which passes the limit of 5% that was set beforehand, as do its trends. Its mean signed error is -0.7%, and its largest is 0.64 eV. Its differences between related molecules are 32% off, and 27 of the 30 that are clearly not zero have the right sign. The other methods' mean errors are PBE0-D3(BJ) 3.5% on 24, r²SCAN-D4 4.2% on 24, B2GP-PLYP-D3(BJ) 4.2% on 24, CCSD(T) 1.6% on 16.", "On 23 measured adiabatic ionisation energies of transition metals' compounds (small oxides, carbonyls, Cp compounds and three monofluorides), ωB97M-V is off by a mean of 0.22 eV (2.9%), which passes the limit of 5% that was set beforehand, as do its trends. Its mean signed error is -1.8%, and its largest is 0.68 eV. Its differences between related molecules are 16% off, and 37 of the 38 that are clearly not zero have the right sign. The other methods' mean errors are PBE0-D3(BJ) 2.4% on 23, r²SCAN-D4 2.7% on 23, B2GP-PLYP-D3(BJ) 7.1% on 23, CCSD(T) 1.7% on 14.", "On 36 measured adiabatic electron affinities of transition metals' compounds (mostly oxides and carbonyls, with only two halides), ωB97M-V is off by a mean of 0.20 eV (9.8%), which passes the limit of 12% that was set beforehand, as do its trends. Its mean signed error is -5.6%, and its largest is 0.82 eV. Its differences between related molecules are 32% off, and 71 of the 72 that are clearly not zero have the right sign. The other methods' mean errors are PBE0-D3(BJ) 9.5% on 36, r²SCAN-D4 10.7% on 36, B2GP-PLYP-D3(BJ) 18.5% on 36, CCSD(T) 4.9% on 30.", "On 14 measured vertical detachment energies (two thirds of them of metal halides' closed-shell anions), ωB97M-V is off by a mean of 0.13 eV (2.7%), but that is too few to judge. It gave no value for 1 more. Its mean signed error is -2.0%, and its largest is 0.22 eV. Its differences between related molecules are 17% off, and 5 of the 5 that are clearly not zero have the right sign. The other methods' mean errors are PBE0-D3(BJ) 11.1% on 14, r²SCAN-D4 15.0% on 14, B2GP-PLYP-D3(BJ) 5.4% on 14, CCSD(T) 1.2% on 14.", "On 16 measured thresholds of dissociative ionisation (of halomethanes, three hydrides and three carbonyls), ωB97M-V is off by a mean of 0.25 eV (2.1%), which passes the limit of 3% that was set beforehand, as do its trends. It had no case like this one, so this counts as unchecked.", "Vertical affinities and the other thresholds have no check of their own."], "check_of_the_search": "120 of these molecules, of up to 25 atoms, were drawn at random and calculated again from other starts, with twice the search. Of 63 main-group ones, 59 kept their ionisation energies and adiabatic affinity within 0.05 eV (about 0.5% of an ionisation energy), and in 1 a value changed by over 0.2 eV or only one search found the ion. Of 57 with a transition metal, 54 kept their ionisation energies and adiabatic affinity within 0.05 eV (about 0.5% of an ionisation energy), and in none a value changed by over 0.2 eV or only one search found the ion.", "check_in_a_second_code": "Psi4 1.11 repeated ωB97M-V's single points for 56 small molecules drawn at random, from its own first guess and with no search for the electronic state. Of 99 adiabatic ionisation energies and affinities, 88 agree within 0.02 eV (about 0.2% of an ionisation energy, or 1% of an affinity), and 9 differ by over 0.1 eV. In 8 of those Psi4's total energies are the higher, as they would be if it stopped in a higher state. The median difference is 0.3 meV. ", "doubts": ["Some of these results are doubtful; see the notes after them."], "ionisation": {"vertical_ionisation_energy": {"eV": {"ωB97M-V": 5.69, "PBE0-D3(BJ)": 6.06, "r²SCAN-D4": 6.39, "B2GP-PLYP-D3(BJ)": 5.51, "CCSD(T)": 5.59}, "agreement": "They agree on its sign, and span 0.88 eV (15% of ωB97M-V's).", "of_which_eV": {"spin–orbit": 0.01}}, "adiabatic_ionisation_energy": {"eV": {"ωB97M-V": 5.27, "PBE0-D3(BJ)": 5.74, "r²SCAN-D4": 6.19, "B2GP-PLYP-D3(BJ)": 5.18, "CCSD(T)": 5.3}, "agreement": "They agree on its sign, and span 1.01 eV (19% of ωB97M-V's).", "of_which_eV": {"zero-point": 0.0, "spin–orbit": 0.01}}, "the_ion's_relaxation_from_the_neutral's_structure_in_ωB97M-V_eV": -0.41, "the_orbital_that_is_emptied_in_ωB97M-V": {"percent_on": {"C 2p": 40, "Cr 3d": 35, "O 2p": 22}, "rms_radius_Å": 1.7, "without_that_electron_it_is_a": "sextet"}}, "attachment": {"vertical_electron_affinity": {"eV": {"ωB97M-V": 0.66, "PBE0-D3(BJ)": 0.75, "r²SCAN-D4": 0.88, "B2GP-PLYP-D3(BJ)": 0.63, "CCSD(T)": 0.69}, "agreement": "They agree on its sign, and span 0.25 eV (38% of ωB97M-V's)."}, "adiabatic_electron_affinity": {"eV": {"ωB97M-V": 0.82, "PBE0-D3(BJ)": 0.77, "r²SCAN-D4": 0.78, "B2GP-PLYP-D3(BJ)": 0.73, "CCSD(T)": 0.77}, "agreement": "They agree on its sign, and span 0.09 eV (11% of ωB97M-V's).", "of_which_eV": {"zero-point": 0.02, "spin–orbit": -0.01}}, "anion's_vertical_detachment_energy": {"eV": {"ωB97M-V": 0.99, "PBE0-D3(BJ)": 0.91, "r²SCAN-D4": 0.85, "B2GP-PLYP-D3(BJ)": 0.85, "CCSD(T)": 0.88}, "agreement": "They agree on its sign, and span 0.14 eV (14% of ωB97M-V's).", "of_which_eV": {"spin–orbit": 0.0}}, "the_ion's_relaxation_from_the_neutral's_structure_in_ωB97M-V_eV": -0.14, "the_extra_electron's_orbital_in_the_relaxed_anion_in_ωB97M-V": {"percent_on": {"C 2p": 56, "O 2p": 24, "Cr 3d": 14, "beyond the free atoms' filled and partly filled shells": 7}, "rms_radius_Å": 1.8, "without_that_electron_it_is_a": "quintet"}}, "breaking": {"a_threshold_is": "The least energy that an electron has to bring, for two parts at rest in their lowest forms. An ion can appear later than that, since no barrier or rate of breaking is calculated, and attachment happens only at the molecule's resonances, which aren't calculated either. A negative threshold means that the step gives out energy. To break a bond into neutrals or an ion pair, an electron usually has to excite the molecule first, which can take several eV more than the energy given. Only the breaks that are listed were calculated, and another, such as one within a ligand or the loss of H2 or HX, may need less.", "breaks": [{"parts": [{"species": "Cr(CO)", "name": "carbonylchromium", "spins": {"Cr(CO)": "septet"}, "notes": ["Its ions weren't calculated here."]}, {"species": "CO", "name": "carbon monoxide", "spins": {"CO": "singlet", "CO⁺": "doublet"}, "in_ωB97M-V_eV": {"adiabatic ionisation energy": 14.21}, "notes": ["No form of CO⁻ was found that holds its electron and lies less than 1 eV above CO, in ωB97X-D3(BJ) and without zero-point energy."]}], "thresholds": [{"bond dissociation energy at 0 K": "Cr(CO)2 → Cr(CO) + CO", "eV": {"ωB97M-V": 0.45, "PBE0-D3(BJ)": 0.73, "r²SCAN-D4": 1.02, "B2GP-PLYP-D3(BJ)": 0.43, "CCSD(T)": 0.57}, "agreement": "They agree on its sign, and span 0.59 eV (131% of ωB97M-V's).", "of_which_eV": {"zero-point": -0.1, "spin–orbit": 0.01}}, {"dissociative ionisation": "e⁻ + Cr(CO)2 → Cr(CO) + CO⁺ + 2 e⁻", "eV": {"ωB97M-V": 14.66, "PBE0-D3(BJ)": 14.71, "r²SCAN-D4": 14.85, "B2GP-PLYP-D3(BJ)": 14.46, "CCSD(T)": 14.57}, "agreement": "They agree on its sign, and span 0.39 eV (3% of ωB97M-V's).", "of_which_eV": {"zero-point": -0.09, "spin–orbit": 0.01}, "dissociation_energy_of_Cr(CO)2⁺_into_these_in_ωB97M-V_eV": 9.39}]}], "notes": ["Some or all of the channels that give an ion of Cr(CO) are missing here, and they may need much less than those given."]}, "structures": [{"species": "Cr(CO)2", "spin": "quintet", "⟨S²⟩_in_ωB97M-V": 6.55, "spins_relaxed": ["triplet", "quintet"], "in_ωB97X-D3(BJ)": {"parts": [{"part": "Cr", "count": 1, "Hirshfeld_charge_e": 0.29, "Hirshfeld_spin": 4.07}, {"part": "CO", "count": 1, "distances_Å": {"Cr–C": 2.011}, "Hirshfeld_charge_e": -0.02, "Hirshfeld_spin": 0.34}, {"part": "CO", "count": 1, "distances_Å": {"Cr–C": 1.977}, "Hirshfeld_charge_e": -0.27, "Hirshfeld_spin": -0.4}], "angles_degrees": {"C–Cr–C": [180]}, "zero_point_energy_eV": 0.391, "harmonic_wavenumbers_cm⁻¹": "49 54 273 281 332 339 428 445 1945 2155", "atoms_Å": "Cr 0.000 0.000 0.000; C 1.884 -0.160 0.684; O 2.946 -0.250 1.071; C -1.853 0.157 -0.673; O -2.940 0.249 -1.068"}}, {"species": "Cr(CO)2⁺", "spin": "sextet", "⟨S²⟩_in_ωB97M-V": 8.75, "spins_relaxed": ["doublet", "quartet", "sextet"], "starts_relaxed": {"by the learned potential": 20, "by DFT": 6}, "in_ωB97X-D3(BJ)": {"parts": [{"part": "Cr", "count": 1, "Hirshfeld_charge_e": 0.58, "Hirshfeld_spin": 4.72}, {"part": "CO", "count": 2, "distances_Å": {"Cr–C": 2.186}, "Hirshfeld_charge_e": 0.21, "Hirshfeld_spin": 0.14}], "angles_degrees": {"C–Cr–C": [180]}, "zero_point_energy_eV": 0.39, "harmonic_wavenumbers_cm⁻¹": "36 40 238 243 246 280 282 293 2311 2329", "atoms_Å": "Cr 0.000 0.000 0.000; C 2.049 -0.182 0.741; O 3.094 -0.275 1.120; C -2.048 0.181 -0.742; O -3.094 0.273 -1.122"}}, {"species": "Cr(CO)2⁻", "spin": "quartet", "⟨S²⟩_in_ωB97M-V": 5.26, "spins_relaxed": ["doublet", "quartet", "sextet"], "electronic_energies_of_other_low_spins_over_this_one_eV": {"sextet": {"ωB97M-V": 0.07, "PBE0-D3(BJ)": -0.06, "r²SCAN-D4": -0.2, "B2GP-PLYP-D3(BJ)": 0.0, "note": "This is a mixture of spins (⟨S²⟩ is 9.48 in ωB97M-V), so the pure sextet's gap may differ much."}, "doublet": {"ωB97M-V": 0.44, "PBE0-D3(BJ)": 0.35, "r²SCAN-D4": 0.18, "B2GP-PLYP-D3(BJ)": 0.51, "note": "This is a mixture of spins (⟨S²⟩ is 2.08 in ωB97M-V), so the pure doublet's gap may differ much."}}, "starts_relaxed": {"by the learned potential": 36, "by DFT": 13}, "in_ωB97X-D3(BJ)": {"parts": [{"part": "Cr", "count": 1, "Hirshfeld_charge_e": 0.02, "Hirshfeld_spin": 3.97}, {"part": "CO", "count": 2, "distances_Å": {"Cr–C": 1.993}, "Hirshfeld_charge_e": -0.51, "Hirshfeld_spin": -0.49}], "angles_degrees": {"C–Cr–C": [180]}, "zero_point_energy_eV": 0.367, "harmonic_wavenumbers_cm⁻¹": "59 63 289 292 324 381 383 412 1841 1873", "atoms_Å": "Cr 0.000 0.000 0.000; C 1.871 -0.147 0.672; O 2.984 -0.234 1.072; C -1.871 0.147 -0.672; O -2.984 0.234 -1.072"}}], "notes_on_the_results": {"doubts": ["In ωB97M-V, Cr(CO)2 is a mixture of spins (⟨S²⟩ is 6.55, against 6.00 for a pure quintet), and no energy is corrected for that.", "The methods disagree on the spin of Cr(CO)2⁻: the sextet is lower in PBE0-D3(BJ) and r²SCAN-D4, by up to 0.20 eV. The relaxed Cr(CO)2⁻ is taken as the quartet in every method.", "In ωB97M-V, Cr(CO)2⁻ is a mixture of spins (⟨S²⟩ is 5.26, against 3.75 for a pure quartet), and no energy is corrected for that.", "In ωB97M-V, Cr(CO)2⁻ at the neutral's structure is a mixture of spins (⟨S²⟩ is 9.50, against 8.75 for a pure sextet), and no energy is corrected for that.", "The run of Cr(CO)2⁻ at the neutral's structure with spin–orbit coupling didn't converge in its own spin, so its values lack that shift.", "In ωB97M-V, Cr(CO)2 at the anion's structure is a mixture of spins (⟨S²⟩ is 6.57, against 6.00 for a pure quintet), and no energy is corrected for that.", "In r²SCAN-D4 the vertical affinity is above the adiabatic one, by up to 0.12 eV in electronic energy, which a method's own lowest structures and states couldn't give. These are single points on ωB97X-D3(BJ)'s, so at least one of the two values is poor there."]}, "run_times": ["ωB97X-D3(BJ) relaxations of a neutral species, with its vibrations, and its single points in four functionals and with spin–orbit coupling, and its ions at that structure, its Hartree–Fock orbitals and its dipole in small fields, in PySCF, 2 runs (2 to 5 atoms): 21 to 1,344 s each on 4 vCPUs (AMD EPYC).", "CCSD(T) in a quadruple-zeta basis, in PySCF, 6 runs (5 atoms): 439 to 860 s each on 16 vCPUs (AMD EPYC).", "search over the ions' shapes, conformers and spins, with the learned potential OrbMol-v2 (5 atoms): 22 s on 4 vCPUs (AMD EPYC).", "ωB97X-D3(BJ) relaxations of a cation, with its vibrations, and its single points in four functionals and with spin–orbit coupling, in PySCF, 2 runs (2 to 5 atoms): 26 to 355 s each on 4 vCPUs (AMD EPYC).", "ωB97X-D3(BJ) relaxations of an anion, with its vibrations, and its single points in four functionals and with spin–orbit coupling, in PySCF (5 atoms): 1,077 s on 4 vCPUs (AMD EPYC).", "search over shapes, conformers and spins, with the learned potential OrbMol-v2 (3 atoms): 16 s on 4 vCPUs (AMD EPYC).", "ωB97X-D3(BJ) relaxations of a neutral species, with its vibrations, and its single points in four functionals and with spin–orbit coupling, in PySCF, 2 runs (3 atoms): 35 to 399 s each on 4 vCPUs (AMD EPYC).", "CCSD(T) in a quadruple-zeta basis, in PySCF (3 atoms): 141 s on 8 vCPUs (AMD EPYC).", "CCSD(T) in a quadruple-zeta basis, in PySCF, 2 runs (2 atoms): 7 to 11 s each on 4 vCPUs (AMD EPYC).", "ωB97X-D3(BJ) relaxations of an anion, in PySCF (2 atoms): 14 s on 4 vCPUs (AMD EPYC)."]}